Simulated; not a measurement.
{"film": "amorphous In–Ga oxide (In:Ga = 1:1)", "defect": "one added H", "method": "Plane-wave PAW DFT in VASP 6.6.1, with the potentials In_d, Ga_d_GW, Zn, O and H, at 450 eV, in a periodic amorphous cell of about 72 metal atoms, made self-consistent at the one k-point (¼, ¼, ¼). Each run begins with a rough one in PBEsol, which in a charged cell gives a BRMIX warning, as it starts from neutral atoms. Every run is a single point at a structure that r²SCAN relaxed in our DFT code, in a cell that a learned potential had quenched. A defect's structure is a minimum from a search about one site. It needn't be the lowest there, nor its charge the stable one. The cell has one defect for about 100 O, and a uniform background cancels any charge. Its O are matched to the perfect film's by the least movement, which also names any vacant site, and a distance from the defect is from the nearest of that site and its H. r²SCAN and LAK are meta-GGAs, and HSE06 is a screened hybrid. A shift is a core electron's binding energy, as XPS sees it, less its element's mean in the perfect cell. An initial-state shift has no hole, and is that of the depth of r²SCAN's 1s level, for the metals too. A shift with the hole comes from the cost in total energy of taking an electron from one atom's O 1s, In 3d, Ga 2p or Zn 2p shell and out of the cell, while the valence electrons relax, without spin, and the atoms and the other core electrons are held. That cost less the 1s level's depth is set against its mean over eight O, or two atoms of that metal, drawn at random from the perfect cell, and the difference is added to the initial-state shift. A defect's cell is aligned with the perfect one on the levels of the half of the atoms that lie furthest from the defect. The atoms described are any hydroxyl's O, the nearest metal to any H on metal and, where electrons are trapped, the nearby metal or pair of metals whose spheres gain most s electrons in r²SCAN. Beside an H, those must also match the metals that hold the electrons in our DFT code. If that leaves no O or no metal, the most changed one is added, which is that within 4 Å whose 1s level the defect moves most, up or down. In, Ga and Zn count as bonded to O within 2.65, 2.35 and 2.5 Å, and to H within 2.45, 2.2 and 2.25, and H to O within 1.3.", "film's_making": "The film is modelled by 8 cubic, periodic and stoichiometric cells of 180 atoms, with no surface and no hydrogen of their own. A learned potential cooled each from a melt, at 10 K/ps from 1,900 to 700 K, at no pressure. r²SCAN relaxed the cells to zero pressure, though a cube keeps a shear stress of about 1 GPa, and aged them: it put a vacancy (neutral, and +2) or a proton at each O, or a hydride beside each metal atom, relaxed, undid that and relaxed again, and kept any form that was over 0.04 eV lower with no O–O or metal–metal bond. A wider search can still find lower ones. A sputtered or ALD film isn't made so, and its structure may differ.", "known_errors": "An initial-state shift can have the wrong sign beside a defect: in our first 450 or so defects, r²SCAN's hole added 0.4 to 1.0 eV at a hydroxyl, and took 0.3 to 1.0 eV from a metal with trapped electrons, 0.2 ± 0.1 from a hydride's metal and 0.1 ± 0.2 from an O beside a vacancy. Beside a charged defect that was alone, with no free carriers, the shifts would be roughly 0.2 eV higher for each positive charge and lower for each negative one, which can be 100% of them, and that isn't added. The few drawn atoms leave the zero of the shifts with a hole unsure by about 0.04 eV, or 8% of a shift of 0.5 eV. In five defects' cells, a cutoff of 600 eV or four k-points moved r²SCAN's shifts by at most 0.01 eV, or 2% of their mean size. Between gases, such shifts were within about 5% of those of PySCF with all electrons, though each metal had only two or three gases. No larger cell was tried, and no second code has repeated a film.", "lab_check": "Against hydroxyls' measured O 1s shifts in eight crystalline hydroxides and oxyhydroxides, r²SCAN's were 14% (0.16 eV) off on average, mostly too small, which passes our bar of 25%. LAK's and HSE06's were 12% off. In amorphous InGaZnO₄, ZnGa₂O₄ and ZnAl₂O₄, seven separations of O 1s from a metal's line, less the same in that metal's own oxide, were 92% (0.23 eV) off in r²SCAN, which misses that bar, though the sources themselves scatter by 0.1 to 0.3 eV. The shifts of metal–metal bonds in GaSe and InSe had the right sign and were 33% too small, but are too few for a test. No shift at a vacancy or a hydride was checked.", "series": "XPS shifts: added H atoms in amorphous In–Ga oxide (In:Ga = 1:1)", "cell": {"name": "cell 1, site 124", "atoms_with_no_defect": "In36 Ga36 O108", "side_Å": 13.14, "film's_density_g/cm³": 6.02}, "charge": "−1", "hydrogen_is": "a hydroxyl", "atoms_within_4_Å_of_the_defect_or_described_below,_by_their_numbers_in_this_cell,_xyz_in_Å": "H 180: 0.00 0.00 0.00; O 147: -0.72 0.22 0.64; O 108: 1.69 0.08 -0.06; Ga 51: -2.20 1.17 -0.10; Ga 59: 1.66 -1.19 1.44; In 29: 1.25 1.91 1.09; Ga 48: -1.56 -1.50 1.30; O 94: 0.15 -2.30 1.24; O 124: -0.97 2.74 0.17; O 97: 1.32 0.28 2.63; O 99: -0.87 -2.41 -1.55; O 132: -2.95 -0.74 0.13; Ga 64: 2.69 -0.73 -1.41; In 5: -0.66 1.20 -2.92; Ga 38: -0.14 -1.41 -2.99; In 12: 0.81 -3.21 -0.57; O 117: 1.62 -2.07 -2.30; O 72: 2.62 -2.32 0.16; O 154: -2.61 1.69 -1.88; O 166: -1.78 -1.04 3.12; O 146: 2.44 2.88 -0.38; O 128: -1.42 2.05 2.89", "about_this_form": ["Its H is bonded as at charge +1, and metals nearby trap the two further electrons. Except in Ga-rich films with no In, such forms nearly always lie over their site's form at +1 in HSE06, even with the Fermi level at the conduction edge.", "The film doesn't go back once this defect is undone, so its changes include a lasting rearrangement."], "atoms": [{"line": "O 1s of atom 147", "is": "a hydroxyl's O", "neighbours_(and_how_many_O_each_metal_has)": "Ga at 1.91 Å (5 O), Ga at 2.03 Å (5 O), In at 2.63 Å (7 O); H at 0.985 Å", "from_the_defect_Å": 0.99, "in_the_perfect_film": "Ga at 1.86 Å (4 O), Ga at 1.90 Å (4 O), In at 2.07 Å (5 O)", "moved_from_there_Å": 2.77, "initial-state_shift_in_r²SCAN_eV": 0.43, "of_which_the_change_from_the_perfect_film_eV": 0.26, "shift_with_the_hole_eV": {"r²SCAN": 1.07, "LAK": 1.19, "HSE06": 1.05}}, {"line": "In 3d of atom 5", "is": "a metal with a share of the trapped electrons", "neighbours": "O at 2.08, 2.11 and 2.26 Å; nearest metal Ga at 2.65 Å", "from_the_defect_Å": 3.22, "in_the_perfect_film": "O at 2.04, 2.07, 2.15, 2.16 and 2.21 Å; nearest metal Ga at 2.86 Å", "moved_from_there_Å": 0.97, "s_electrons_gained_in_r²SCAN": 0.19, "initial-state_shift_in_r²SCAN_eV": 0.14, "of_which_the_change_from_the_perfect_film_eV": 0.37, "shift_with_the_hole_eV": {"r²SCAN": -0.33, "LAK": -0.32, "HSE06": -0.36}}, {"line": "Ga 2p of atom 38", "is": "a metal with a share of the trapped electrons", "neighbours": "O at 1.90, 1.90, 2.00 and 2.16 Å; nearest metal In at 2.65 Å", "from_the_defect_Å": 3.3, "in_the_perfect_film": "O at 1.83, 1.86, 1.86 and 1.94 Å; nearest metal In at 3.06 Å", "moved_from_there_Å": 0.36, "s_electrons_gained_in_r²SCAN": 0.05, "initial-state_shift_in_r²SCAN_eV": 0.12, "of_which_the_change_from_the_perfect_film_eV": 0.18, "shift_with_the_hole_eV": {"r²SCAN": -0.35, "LAK": -0.38, "HSE06": -0.37}}], "other_atoms_within_4_Å": {"columns": "the atom (and its neighbours), its distance from the defect in Å, its initial-state shift in r²SCAN, and the change in that from the perfect film, in eV", "rows": ["O 108 (InGa2) 1.70 -0.10 0.36", "Ga 51 (5 O, was 4 O) 2.49 -0.03 -0.10", "Ga 59 (5 O) 2.50 -0.12 0.15", "In 29 (7 O, was 6 O) 2.53 0.59 0.27", "Ga 48 (5 O, was 4 O) 2.53 -0.18 -0.19", "O 94 (InGa2) 2.62 -0.22 -0.25", "O 124 (InGa3, was InGa2) 2.91 0.12 -0.14", "O 97 (In3Ga, was In2Ga) 2.95 0.07 0.13", "O 99 (In2Ga) 3.00 -0.49 -0.05", "O 132 (Ga3) 3.05 -0.47 -0.84", "Ga 64 (5 O) 3.12 0.11 -0.04", "In 12 (5 O) 3.36 -0.21 -0.26", "O 117 (In2Ga2) 3.49 0.25 -0.23", "O 72 (In2Ga2) 3.50 -0.39 -0.12", "O 154 (In3Ga, was In2Ga) 3.63 0.10 0.54", "O 166 (InGa2) 3.74 -0.09 -0.18", "O 146 (In2Ga, was In3Ga) 3.80 -0.41 -0.08", "O 128 (In2Ga) 3.82 -0.63 -0.08"]}, "initial-state_shifts_in_r²SCAN_of_the_cell's_107_O_other_than_a_hydroxyl's": {"mean_change_from_the_perfect_film_of_the_12_within_4_Å_eV": -0.08, "greatest_eV": {"here": 1.12, "at_the_same_sites_in_the_perfect_film": 0.97}, "number_over_+0.8_eV": {"here": 3, "at_the_same_sites_in_the_perfect_film": 2}}, "rough_addition_to_the_shifts_beside_the_defect_if_it_were_alone,_with_no_background_or_free_carriers,_as_a_point_charge_in_the_film's_calculated_static_permittivity_eV": -0.2, "mean_seconds_for_one_hole_on_16_vCPUs,_with_the_last_two_starting_from_r²SCAN's_orbitals": {"the start in PBEsol": 240, "r²SCAN": 401, "LAK": 583, "HSE06": 2592}, "run_times": ["r²SCAN ground state, with core levels and field gradients, in VASP, 2 runs (180 to 181 atoms): 616 to 832 s each on 16 vCPUs (AMD EPYC, Intel Xeon).", "single points with a core hole in r²SCAN, then LAK, then HSE06, in VASP, 3 runs (181 atoms): 2,641 to 4,773 s each on 16 vCPUs (AMD EPYC, Intel Xeon).", "LAK ground state, with core levels and field gradients, in VASP (181 atoms): 610 s on 16 vCPUs (Intel Xeon).", "HSE06 ground state, with core levels and field gradients, in VASP (181 atoms): 3,793 s on 16 vCPUs (AMD EPYC)."]}